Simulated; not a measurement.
{"material": "amorphous SiO₂/largely crystalline HfO₂ with an oxide layer of 75% Pa and 25% Ga", "family": "dipole layers between amorphous silica and largely crystalline hafnia", "design": {"dopant": "Pa", "codopant": "Ga", "share": 25}, "added_cations_1e14_per_cm2": {"Ga": 1.81, "Pa": 5.44}, "method": "Learned potentials made this structure. NEP89 quenched the two films, and PET-MAD relaxed them, and then, with every mass set to 25 u, melted the middle of the stack at 5000 K, held it at 3200 K for 4.5 ps, cooled it to 1400 K in 9 ps and then to 100 K, and relaxed it. r²SCAN at 500 eV (PAW, Γ point, dipole correction) then relaxed it for up to 12 steps, towards 0.12 eV/Å. Atoms tagged 0 stayed where the potentials put them, and those tagged 2 moved as one body. The undoped stacks' and crystalline oxides' values were calculated beforehand in the DFT code, with the same PAW files. A threshold shift is the vacuum step of a blank, which is the same stack with a layer of HfO₂, less this stack's.", "check_against_measurements": "This method missed its check: for six elements, differences between mean shifts were 0.32 V off, where 0.25 was allowed and predicting no change gives 0.44. That supports a large change's direction, and not its size. The other quantities are unchecked. No measured shift was compared for Ga. No measured shift was compared for Pa.", "limits": "There is no silicon channel, gate metal or fixed charge, and the layer was put at the interface by hand. The potentials have no explicit long-range electrostatics. PET-MAD's energies favour large dipoles more than r²SCAN's do, so it probably exaggerates differences between layers. The slab's free faces can set its gap. The melt's height is fixed by an assumed volume for each oxide, which the added thickness mostly repeats.", "note": "This is one small glass. Its step scatters from glass to glass by 0.6 to 1.2 V, depending on the layer, so only the mean of many is a prediction. A state's shares are as the DFT code divides it among the atoms, and another division would give other shares.", "zero_of_the_shifts": "The blank only adds HfO₂ to HfO₂, which should shift nothing, yet its vacuum step lies 0.26 ± 0.05 V from that of the stack with no layer, for an unknown cause. So the zero of these shifts is unsure by about that much, and those from the blank were mostly more negative than the measured ones. This layer's mean shift is negative from the blank and positive from the stack with no layer, so the calculation doesn't show which way it moves a threshold.", "threshold_shift_of_all_cells_V": {"mean": -0.136, "standard_error": 0.065, "cells": 128, "mean_from_the_stack_with_no_layer": 0.129}, "r2SCAN": {"vacuum_step_hafnia_less_silica_eV": -1.422, "slab_gap_eV": 3.051, "highest_filled_state_shares": {"O": 0.92, "Si": 0.01, "Hf": 0.01, "Pa": 0.05, "Ga": 0.01}, "lowest_empty_state_shares": {"O": 0.1, "Si": 0.0, "Hf": 0.0, "Pa": 0.89, "Ga": 0.0}, "threshold_shift_V": -0.28, "largest_force_left_eV_per_angstrom": 1.073, "dopants": {"Ga": {"effective_coordination_number": 4.38, "oxygen_bond_angstrom": 1.883, "share_of_its_oxygens_on_Si": 0.33, "share_of_its_oxygens_on_Hf": 0.44}, "Pa": {"effective_coordination_number": 5.6, "oxygen_bond_angstrom": 2.183, "share_of_its_oxygens_on_Si": 0.37, "share_of_its_oxygens_on_Hf": 0.44}}, "Si_O_Si_bridges": 41, "oxygens_on_one_Si": 14, "O_O_bonds": 0}, "structure_from_the_learned_potentials": {"cell_angstrom": [10.5, 10.5, 29.0], "elements": "O O O O O Si Si Si Si O Si Si O O O O O O O O Si Si O O Si Si O O O O Si O O Si Si O O Si O O Si Si Si Si O Si O O O O O O Si Si O O O Si O O O O O Si O O O O O Si O O Hf O Hf Hf Hf Hf O O O O O O O O O O O Hf O O O O O O O O O O O O O O Hf Hf Hf O O O O O Hf Hf Hf O O O O O Hf Hf Hf Hf Hf Hf O Hf O Hf Hf O O O O O Hf Hf O O Hf O O O O O O O Pa O Ga O O O O O O Pa O Pa O O Pa O Ga O Pa Pa O O", "tags": "01101001111001001110010101100011110000111111101110000111000000000011100122111121112121122122212112121221121221212121121212212222112211112122211211111111111111111111111111", "positions_angstrom": [[1.5, 6.109, 8.399], [9.916, 3.925, 13.995], [8.46, 6.089, 15.11], [9.453, 1.032, 5.072], [1.456, 8.715, 14.851], [4.208, 8.184, 6.078], [9.647, 2.476, 5.867], [9.843, 7.008, 11.548], [10.098, 1.47, 15.898], [4.127, 9.547, 10.584], [7.964, 4.611, 9.299], [3.072, 6.487, 8.266], [7.533, 4.379, 7.769], [10.225, 5.46, 11.919], [8.498, 3.562, 5.454], [2.8, 2.696, 7.392], [2.354, 1.843, 9.698], [1.593, 3.612, 11.996], [5.561, 7.455, 11.407], [9.347, 2.106, 7.43], [7.524, 4.675, 6.182], [0.536, 4.461, 12.929], [7.769, 8.031, 7.511], [2.323, 1.148, 12.148], [6.704, 9.218, 7.541], [10.455, 6.469, 8.691], [8.255, 7.3, 11.712], [3.265, 4.152, 5.307], [8.193, 6.123, 5.798], [9.105, 8.671, 5.271], [1.634, 2.202, 11.14], [6.155, 2.587, 12.503], [9.14, 0.366, 9.556], [7.026, 2.103, 11.206], [9.963, 10.041, 5.584], [0.976, 9.902, 5.064], [5.645, 8.907, 6.356], [2.952, 1.328, 8.256], [6.085, 0.992, 10.477], [0.054, 2.083, 10.829], [6.859, 6.481, 11.453], [4.074, 7.903, 10.929], [9.623, 0.788, 11.05], [2.904, 5.026, 14.885], [10.495, 10.195, 11.831], [2.338, 2.895, 5.835], [8.278, 1.271, 11.84], [3.66, 6.871, 9.731], [7.067, 5.762, 9.992], [3.351, 7.867, 7.431], [0.69, 3.065, 5.703], [9.98, 10.101, 7.206], [4.397, 5.188, 5.945], [5.183, 10.413, 9.693], [5.999, 9.204, 8.989], [6.737, 5.419, 12.634], [5.934, 4.643, 5.742], [2.359, 10.478, 5.68], [3.961, 5.355, 7.514], [3.424, 9.337, 5.258], [2.252, 0.192, 7.312], [2.692, 1.472, 5.085], [4.458, 0.77, 8.52], [8.807, 7.499, 6.404], [10.143, 7.243, 7.267], [4.354, 6.725, 5.331], [10.353, 7.384, 10.041], [9.51, 5.171, 9.064], [7.642, 3.243, 10.177], [9.003, 0.622, 7.988], [7.481, 0.161, 7.558], [2.889, 7.93, 12.017], [3.973, 4.984, 23.507], [5.123, 3.233, 23.932], [8.303, 8.485, 19.764], [5.618, 3.224, 18.59], [0.409, 6.695, 18.68], [0.508, 10.017, 18.434], [10.373, 3.242, 23.936], [1.653, 6.771, 20.32], [4.572, 8.372, 18.14], [1.607, 3.186, 20.31], [2.681, 3.24, 23.882], [6.878, 6.688, 19.981], [5.444, 4.984, 22.118], [1.773, 4.995, 18.455], [9.362, 6.67, 20.103], [5.442, 8.486, 22.115], [10.37, 10.241, 23.93], [2.813, 1.796, 16.207], [7.928, 10.24, 23.881], [7.97, 8.49, 21.924], [5.444, 1.487, 22.113], [0.09, 7.827, 12.736], [2.678, 10.237, 23.878], [9.438, 10.404, 19.778], [7.327, 4.196, 17.87], [2.722, 1.492, 21.923], [9.814, 8.391, 18.38], [2.72, 8.491, 21.918], [7.074, 9.842, 14.091], [5.12, 10.236, 23.928], [5.118, 6.734, 23.93], [4.174, 6.802, 20.092], [5.696, 10.252, 18.389], [1.308, 10.242, 22.405], [2.967, 1.532, 19.762], [7.971, 4.988, 21.926], [10.369, 6.738, 23.932], [5.258, 7.796, 15.015], [7.926, 6.743, 23.881], [3.627, 9.813, 13.998], [6.562, 3.236, 22.406], [8.142, 1.423, 19.876], [1.312, 3.243, 22.407], [6.859, 1.482, 18.315], [6.851, 10.219, 20.296], [7.973, 1.492, 21.925], [4.153, 3.184, 20.093], [7.93, 3.24, 23.882], [3.172, 5.029, 19.879], [3.971, 8.485, 23.504], [9.221, 8.489, 23.509], [8.22, 4.955, 19.679], [6.558, 6.736, 22.406], [9.224, 4.988, 23.51], [2.677, 6.741, 23.874], [3.976, 1.486, 23.506], [1.59, 1.671, 18.188], [0.49, 3.437, 18.586], [6.559, 10.237, 22.406], [0.192, 8.491, 22.119], [6.832, 3.291, 20.277], [9.379, 3.04, 19.772], [9.142, 8.637, 15.496], [4.459, 1.765, 15.043], [9.225, 1.491, 23.51], [3.111, 8.497, 19.809], [0.194, 1.495, 22.119], [2.722, 4.986, 21.921], [1.307, 6.74, 22.402], [1.642, 10.264, 20.194], [9.935, 0.344, 17.022], [0.192, 4.99, 22.117], [9.697, 5.041, 18.266], [1.521, 5.354, 13.938], [6.646, 6.696, 17.119], [10.168, 2.934, 16.734], [3.506, 8.554, 15.903], [4.709, 5.021, 18.411], [5.52, 6.727, 18.61], [3.034, 6.444, 15.671], [1.814, 8.354, 18.267], [6.632, 3.538, 14.969], [8.61, 1.717, 15.218], [4.23, 1.803, 17.932], [4.156, 10.326, 19.794], [1.903, 9.7, 12.87], [2.619, 3.765, 15.875], [6.317, 1.044, 14.621], [7.241, 8.981, 18.136], [0.418, 6.506, 16.608], [10.5, 7.136, 14.81], [5.752, 10.203, 16.335], [5.727, 4.193, 13.442], [4.079, 4.697, 13.852], [7.15, 8.175, 15.791], [8.479, 4.114, 15.772], [1.042, 1.344, 15.162], [2.781, 10.283, 16.751]]}, "structure_after_r2SCAN": {"cell_angstrom": [10.5, 10.5, 29.0], "elements": "O O O O O Si Si Si Si O Si Si O O O O O O O O Si Si O O Si Si O O O O Si O O Si Si O O Si O O Si Si Si Si O Si O O O O O O Si Si O O O Si O O O O O Si O O O O O Si O O Hf O Hf Hf Hf Hf O O O O O O O O O O O Hf O O O O O O O O O O O O O O Hf Hf Hf O O O O O Hf Hf Hf O O O O O Hf Hf Hf Hf Hf Hf O Hf O Hf Hf O O O O O Hf Hf O O Hf O O O O O O O Pa O Ga O O O O O O Pa O Pa O O Pa O Ga O Pa Pa O O", "tags": "01101001111001001110010101100011110000111111101110000111000000000011100122111121112121122122212112121221121221212121121212212222112211112122211211111111111111111111111111", "positions_angstrom": [[1.5, 6.109, 8.399], [10.159, 3.763, 13.771], [8.747, 6.066, 14.469], [9.453, 1.032, 5.072], [1.798, 8.342, 14.728], [4.208, 8.184, 6.078], [9.647, 2.476, 5.867], [9.904, 7.098, 11.468], [10.328, 1.083, 15.625], [4.171, 9.589, 10.592], [7.987, 4.617, 9.28], [3.072, 6.487, 8.266], [7.533, 4.379, 7.769], [10.436, 5.622, 11.998], [8.498, 3.562, 5.454], [2.8, 2.696, 7.392], [2.301, 1.75, 9.656], [1.744, 3.709, 11.658], [5.594, 7.478, 11.364], [9.347, 2.106, 7.43], [7.524, 4.675, 6.182], [0.736, 4.387, 12.746], [7.769, 8.031, 7.511], [2.362, 1.223, 12.137], [6.704, 9.218, 7.541], [10.467, 6.479, 8.67], [8.305, 7.284, 11.586], [3.265, 4.152, 5.307], [8.193, 6.123, 5.798], [9.105, 8.671, 5.271], [1.654, 2.2, 11.062], [6.237, 2.525, 12.404], [9.186, 0.382, 9.558], [7.091, 2.084, 11.112], [9.963, 10.041, 5.584], [0.976, 9.902, 5.064], [5.645, 8.907, 6.356], [2.952, 1.328, 8.256], [6.188, 0.972, 10.364], [0.049, 2.153, 10.852], [6.878, 6.486, 11.384], [4.093, 7.954, 10.947], [9.669, 0.818, 11.042], [3.108, 4.557, 14.775], [10.596, 10.304, 11.842], [2.338, 2.895, 5.835], [8.302, 1.235, 11.831], [3.595, 6.927, 9.765], [7.039, 5.742, 9.937], [3.351, 7.867, 7.431], [0.69, 3.065, 5.703], [9.98, 10.101, 7.206], [4.397, 5.188, 5.945], [5.21, 10.408, 9.66], [5.994, 9.175, 8.976], [6.779, 5.437, 12.561], [5.934, 4.643, 5.742], [2.359, 10.478, 5.68], [3.961, 5.355, 7.514], [3.424, 9.337, 5.258], [2.252, 0.192, 7.312], [2.692, 1.472, 5.085], [4.458, 0.77, 8.52], [8.807, 7.499, 6.404], [10.143, 7.243, 7.267], [4.354, 6.725, 5.331], [10.398, 7.452, 9.972], [9.525, 5.196, 9.094], [7.738, 3.229, 10.138], [9.003, 0.622, 7.988], [7.481, 0.161, 7.558], [3.006, 8.095, 12.143], [4.544, 4.445, 23.031], [5.694, 2.694, 23.456], [8.89, 8.021, 19.274], [6.113, 2.658, 18.166], [0.873, 6.165, 18.208], [1.121, 9.549, 17.919], [10.944, 2.704, 23.46], [2.182, 6.246, 19.841], [5.101, 7.814, 17.624], [2.164, 2.698, 19.826], [3.252, 2.702, 23.407], [7.394, 6.096, 19.512], [6.015, 4.445, 21.642], [2.226, 4.507, 17.968], [9.902, 6.218, 19.646], [6.014, 7.947, 21.64], [10.941, 9.703, 23.455], [3.358, 1.139, 15.769], [8.499, 9.701, 23.406], [8.541, 7.951, 21.448], [6.016, 0.948, 21.637], [0.154, 8.004, 12.591], [3.25, 9.699, 23.403], [10.005, 9.813, 19.431], [7.798, 3.722, 17.557], [3.294, 0.954, 21.448], [10.405, 7.93, 17.864], [3.292, 7.952, 21.443], [7.303, 9.468, 13.648], [5.692, 9.698, 23.453], [5.689, 6.196, 23.455], [4.721, 6.242, 19.578], [6.239, 9.741, 18.003], [1.88, 9.704, 21.93], [3.482, 0.984, 19.286], [8.543, 4.45, 21.45], [10.94, 6.2, 23.456], [5.448, 7.439, 14.718], [8.498, 6.204, 23.406], [3.616, 10.158, 14.268], [7.133, 2.698, 21.93], [8.757, 0.87, 19.386], [1.883, 2.704, 21.932], [7.371, 0.965, 17.896], [7.417, 9.678, 19.814], [8.544, 0.953, 21.449], [4.682, 2.654, 19.631], [8.502, 2.701, 23.407], [3.662, 4.488, 19.379], [4.542, 7.947, 23.028], [9.793, 7.95, 23.034], [8.71, 4.424, 19.332], [7.129, 6.197, 21.931], [9.796, 4.45, 23.034], [3.248, 6.202, 23.399], [4.548, 0.947, 23.031], [2.084, 1.236, 17.739], [0.987, 2.917, 18.1], [7.131, 9.699, 21.93], [0.764, 7.952, 21.644], [7.364, 2.744, 19.836], [9.938, 2.485, 19.345], [9.437, 8.405, 15.211], [5.237, 1.676, 15.051], [9.796, 0.953, 23.035], [3.649, 7.914, 19.347], [0.766, 0.956, 21.644], [3.293, 4.447, 21.446], [1.878, 6.201, 21.927], [2.177, 9.703, 19.686], [10.235, 0.138, 16.942], [0.764, 4.452, 21.642], [10.136, 4.506, 17.924], [1.829, 5.09, 13.782], [7.258, 6.053, 16.57], [10.482, 2.592, 16.284], [3.775, 8.03, 15.726], [5.186, 4.46, 17.889], [6.102, 6.12, 18.077], [3.221, 5.939, 15.67], [2.376, 7.673, 17.742], [7.264, 3.47, 14.756], [8.897, 1.152, 14.87], [4.721, 1.177, 17.555], [4.692, 9.738, 19.375], [1.924, 9.848, 12.986], [2.809, 3.127, 15.521], [6.892, 0.786, 14.304], [7.716, 8.379, 17.667], [0.309, 5.766, 16.114], [10.76, 6.908, 14.446], [6.277, 9.766, 15.945], [6.054, 4.063, 13.448], [4.361, 4.404, 13.81], [7.462, 7.834, 15.321], [8.913, 4.255, 15.699], [1.206, 0.714, 14.806], [2.996, 9.781, 16.747]]}, "run_times": ["melt and quench of 2 cells with the learned potential PET-MAD, 64 runs (170 atoms): 2,707 to 6,638 s each on 4 vCPUs (AMD EPYC, Intel Xeon).", "r²SCAN relaxation, 128 runs (170 atoms): 291 to 1,567 s each on 16 vCPUs (AMD EPYC, Intel Xeon).", "HSE06 single point, 4 runs (170 atoms): 476 to 1,054 s each on 16 vCPUs (AMD EPYC, Intel Xeon)."]}